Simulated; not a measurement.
{"formula": "V12IrPt3", "space_group": "Pmmm", "property": "Mössbauer parameters", "of": {"nucleus": "193Ir"}, "method": {"name": "r²SCAN", "program": "dft", "known_error": "These runs use the DFT code's usual PAW data, as the ground state did."}, "notes": ["The hyperfine field rests on the calculated magnetic order, leaves out its orbital and dipolar parts, which can be as large, and isn't given as a value. It has hardly been tested at this nucleus, and may be several times off.", "Spin–orbit coupling is left out, which can move the gradients at and beside Ir and Pt. In our tests it moved some heavy elements' by next to nothing, and Bi's in Bi₂Se₃ by over half.", "The gradients are those of the magnetic state, whose order, uneven filling of the orbitals or slight distortion can give a site a gradient or an asymmetry that the structure's symmetry forbids.", "The remaining notes are on the crystal's structure and ground state.", "r²SCAN can give a metal moments that are too large, or that the real one lacks, and can choose the wrong order."], "values": {"sites": {"Ir": {"isomer_shift_mm_per_s": 2.38, "quadrupole_splitting_mm_per_s": 0.04, "Vzz_1e21_V_per_m2": 0.25, "asymmetry": 0.41, "Vzz_axis": "along a", "contact_hyperfine_field_T": null}}}, "structure": {"cell": {"a": 4.782, "b": 4.779, "c": 9.563}, "sites": [["V", "2i", 0.252, 0, 0], ["V", "2j", 0.2493, 0, 0.5], ["V", "2r", 0, 0.5, 0.1238], ["V", "2r", 0, 0.5, 0.3739], ["V", "4v", 0.5, 0.2525, 0.2478], ["Ir", "1f", 0.5, 0.5, 0], ["Pt", "1h", 0.5, 0.5, 0.5], ["Pt", "2q", 0, 0, 0.249]], "relaxed_in": "r²SCAN", "starting_structure": "a guess, made by putting other elements into another crystal's structure, and relaxing or resizing it with learned potentials"}, "ground_state": {"method": "r²SCAN", "program": "dft", "energy_above_hull_meV_per_atom": 3, "magnetic_order": "antiferromagnetic"}, "notes_on_the_results": {"notes": ["The parameters are for atoms at rest. Velocities are for the γ ray of 73 keV. The splitting has the sign of eQVzz, for the ground level's tabulated quadrupole moment Q of +751 mb (Stone, IAEA, INDC(NDS)-0833, 2021).", "At Ir, a coarser mesh of k-points changes the quadrupole splitting by 0.01 mm/s.", "At Ir the calculation gives a contact hyperfine field of zero.", "By Löwdin's projections in the DFT code, Ir's d orbitals hold 7.87 electrons, and dxy + dx²−y² − (dxz + dyz)/2 − dz² is 0.00, with z along the axis of Vzz. These counts move charge from anions to cations, so they compare only between sites with like neighbours, and to about 0.03 electron. A positive imbalance makes Vzz more positive, but uneven p orbitals, which aren't counted, often outweigh it.", "The isomer shift is against Ir metal, from the density at the nucleus by a straight line that is fitted to the measured shifts of 7 sites. So few sites make the known error itself unsure, and five of them are complex ions, which we calculated in salts of our own choice."]}, "run_times": {"this_property": ["r²SCAN single point with electric field gradients (16 atoms, 900 k-points, spin-polarised): 3.0 min on 16 vCPUs (Intel Xeon).", "r²SCAN single point with electric field gradients on a coarser k-mesh as a check (16 atoms, 448 k-points, spin-polarised): 6.4 min on 16 vCPUs (Intel Xeon).", "r²SCAN single point (16 atoms, 448 k-points, spin-polarised): 4.7 min on 16 vCPUs (Intel Xeon).", "Together these used 3.8 vCPU-hours."]}}